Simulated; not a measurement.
{"formula": "Pr2Co2I", "space_group": "P6_3/mmc", "property": "orbital make-up of the electronic states", "method": {"name": "r²SCAN+rVV10, with Löwdin's projections of the states", "program": "our DFT code", "known_error": "In our tests on 61 crystals, our DFT code and VASP agreed within 0.05 eV on a centre and 1 point on a share nine times in ten, but another choice of orbitals often changes a share by 10 to 60% of itself, and typically moves a centre by 0.1 eV, or by 0.3 for an early metal's d and 0.7 for a metal's p."}, "notes": ["Our DFT code projects the states on free atoms' orbitals, made orthogonal by Löwdin's method, and our own script averages over energy, so counts and shares are approximate.", "A shell's centre is the mean energy of the middle 80% of its filled states, over all its element's atoms, and its marks are the means around their 10% and 90% points. Its count includes its share of the bonds, so a formally empty shell has one too.", "Energies are from the Fermi level, and states are counted down to −12 eV, or −17 for Pr 5d and I 5p. A shell may have gaps between its marks, so its centre is a mean and needn't be a level. Weight in a distant band can pull a mark far out, and the centre too.", "Densities of states are of both spins, and are converged to about 5%, except beside narrow peaks and in dips. Those at the Fermi level are averaged over about 0.1 eV, so beside a steep edge they take in its tail.", "The rest of the states lies in shells that aren't named, such as most elements' outer s, or in no orbital, as between the atoms. Most metals' empty p shells aren't projected on, so their neighbours' counts and shares take in part of that weight.", "The d shell of Pr is wide enough to take in part of the neighbours' states, so its weight in the filled states and at the Fermi level can be too high.", "These states are calculated without spin–orbit coupling, which would split I 5p.", "The remaining notes are on the crystal's structure and ground state.", "Pr is calculated as trivalent, with its 4f electrons held in the core, so their moment and levels are left out. Its PAW file is pslibrary's, regenerated with an added f projector that was set by agreement with VASP.", "The ground state's values with spin–orbit coupling are our DFT code's without it, plus the changes that VASP finds in r²SCAN, since our DFT code can't add it with our PAW files that hold 4f electrons in the core.", "r²SCAN+rVV10 can give a metal moments that are too large, or that the real one lacks, and can choose the wrong order."], "caution": "The crystal's structure or ground state is in some doubt; see the notes after the results.", "structure": {"cell": {"a": 4.057, "c": 17.661}, "sites": [["Pr", "4e", 0, 0, 0.1072], ["Co", "4f", "1/3", "2/3", 0.5025], ["I", "2c", "1/3", "2/3", 0.25]], "relaxed_in": "r²SCAN+rVV10", "starting_structure": "a calculated one from the Materials Project"}, "values": {"filled_shells": {"Pr 5d": {"electrons_per_atom": 2.4, "centre_eV": -2.4, "lower_mark_eV": -5.4, "upper_mark_eV": -0.5}, "Co 3d": {"electrons_per_atom": 7.7, "centre_eV": -2.63, "lower_mark_eV": -4.0, "upper_mark_eV": -1.2}, "I 5p": {"electrons_per_atom": 5.3, "centre_eV": -5.19, "lower_mark_eV": -6.2, "upper_mark_eV": -3.8}}, "states_at_the_fermi_level_per_eV_per_atom": 0.55, "mean_states_per_eV_per_atom_in_ranges_from_the_fermi_level": {"−1.5 to 0 eV": 0.61, "−0.3 to 0 eV": 0.33, "0 to 0.3 eV": 1.05, "0 to 1.5 eV": 1.1}, "shares_at_the_fermi_level_percent": {"Pr 5d": 50, "Co 3d": 39, "I 5p": 1, "the rest": 11}, "states_at_the_fermi_level_per_eV_per_atom_of_its_element": {"Pr 5d": 0.69, "Co 3d": 0.53, "I 5p": 0.032}}, "ground_state": {"method": "r²SCAN+rVV10", "program": "our DFT code", "energy_above_hull_meV_per_atom": 0, "magnetic_order_without_4f_moments": "ferromagnetic", "kind_of_order_is_decided_in_this_method": false}, "notes_on_the_results": {"notes": ["Within 1.5 eV of the Fermi level the density of states, per eV and atom and averaged over about 0.1 eV, is highest (1.60) at +1.05 eV. It stays above half of that from +0.03 to +1.38 eV. Within 1.5 eV of the Fermi level it is lowest (0.32) at −0.15 eV.", "The remaining notes are on the crystal's structure and ground state.", "The magnetic order is undecided, since the lowest states are too close to rank with confidence."]}, "run_times": {"this_property": ["Our DFT code, r²SCAN+rVV10 single point with density of states (10 atoms, 300 k-points, 1,444-point k-mesh for the density of states, spin-polarised): 58 s on 16 vCPUs (AMD EPYC)."]}}